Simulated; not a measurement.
{"formula": "Y3PdAl3Si2", "space_group": "P-62m", "property": "electron–phonon coupling and superconductivity", "method": {"name": "Harmonic phonons and their coupling to the electrons by linear response in r²SCAN, without spin–orbit coupling, and then the isotropic Eliashberg equations, with an assumed μ* of 0.13, the conventional value (arXiv:cond-mat/9604124), which we take at the phonons' root mean square energy", "program": "dft", "known_error": "In our tests on 39 superconductors it gave 0.3 to 5.5 times the measured transition temperature, and typically 1.3 times, on 20 its λ was typically 1.5 times the value inferred from experiment, and a few metals that hardly superconduct, or don't, got transitions of up to 12 K."}, "notes": ["The mesh of phonons stands for a supercell 13 Å wide. The electrons' smearing of 0.4 eV, with which the phonons were calculated, can hide a weak charge-density wave. For the sums over the Fermi surface, the phonons and their coupling were interpolated onto a much denser mesh.", "Our own script gets the gap at 0 K, which is Δ and not 2Δ, from the isotropic transition by Mitrović's fit, the coherence length from that gap, and the penetration depth from λ and the plasma energy, as means over directions for a crystal without defects."], "caution": "Some of these results are doubtful; see the notes after them.", "values": {"electron_phonon_coupling_lambda": 0.46, "lambda_by_the_element_that_moves": {"Y": 0.17, "Pd": 0.06, "Al": 0.13, "Si": 0.09}, "three_lowest_branches_share_of_lambda_percent": 17, "most_strongly_coupled_share_of_the_zone_that_gives_half_of_lambda_percent": 44, "superconducting_temperature_K": 0.94, "superconducting_temperature_at_other_mu_star_K": {"0.10": 1.8, "0.16": 0.41}, "superconducting_temperature_anisotropic_K": 1.4, "superconducting_temperature_by_mcmillans_formula_K": 1.1, "superconducting_temperature_by_allen_and_dynes_formula_K": 1.1, "superconducting_gap_meV": 0.14, "gap_spread_percent": 93, "london_penetration_depth_nm": 76, "coherence_length_nm": 450, "sommerfeld_coefficient_with_phonon_enhancement_mJ_per_K2_per_mol_of_formula_units": 11, "states_of_both_spins_at_fermi_level_per_eV_per_atom": 0.36, "plasma_energy_eV": 3.1, "root_mean_square_fermi_speed_1e6_m_per_s": 0.45, "coupling_weighted_logarithmic_mean_phonon_energy_meV": 21, "coupling_weighted_root_mean_square_phonon_energy_meV": 25, "lambda_times_mean_square_phonon_energy_meV2": 280, "phonon_energy_below_which_half_of_lambda_lies_meV": 21, "highest_phonon_energy_meV": 40}, "structure": {"cell": {"a": 6.884, "c": 4.252}, "sites": [["Y", "3f", 0.4174, 0, 0], ["Pd", "1a", 0, 0, 0], ["Al", "3g", 0.7632, 0, 0.5], ["Si", "2d", "1/3", "2/3", 0.5]], "relaxed_in": "r²SCAN", "starting_structure": "a calculated one from the Open Quantum Materials Database"}, "ground_state": {"method": "r²SCAN", "program": "dft", "energy_above_hull_meV_per_atom": 0, "magnetic_order": "none"}, "notes_on_the_results": {"notes": ["The anisotropic transition temperature is from equations that let the gap vary over the Fermi surface, and follow the density of states away from the Fermi level. At a quarter of that temperature, the middle 90% of the states at the Fermi level have gaps of 0.10 to 0.26 meV, a spread of 93% of their mean.", "With an eighth of the points on the mesh for the Fermi surface, λ comes out within 1%, and the transition within 0.1 K. The full mesh's density of states is within 3% of the converged one. The phonons' own mesh wasn't refined. At q = (0, 0, 0.5) and q = (0.5, 0, 0.5) in the reciprocal axes of the cell that is given, where a distortion would double the primitive cell, the phonons are merely interpolated, so an instability there could be missed."]}, "run_times": {"this_property": ["r²SCAN single point, 2 runs (9 atoms): 13 s (96 k-points) and 27 s (588 k-points) on 4 vCPUs (Intel Xeon).", "r²SCAN relaxation (9 atoms, 324 k-points, 3 steps): 23 s on 4 vCPUs (Intel Xeon).", "r²SCAN DFPT electron–phonon coupling with its ground state, Boltzmann resistivity and Eliashberg equations (9 atoms, 324 k-points, 12-point q-mesh, 6,144-point fine k- and q-mesh): 6.0 min on 60 vCPUs (Intel Xeon).", "Together these used 6.1 vCPU-hours."]}}